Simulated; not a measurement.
{"series": "on several surfaces: first Sn(NMe₂)₄ binds at X–H and loses NMe₂ as HNMe₂; and in this step H₂O replaces the grafted group's NMe₂ with OH, releasing HNMe₂", "what_changes": "the surface", "about": "These values are gathered from the members' own records, and the series may have further members that aren't given here. A pair of members is compared in the methods that have both. The methods disagree on it if two put it in opposite orders, each by more than any stated margin, and it's otherwise too close to tell if one is within that margin. Signs are counted likewise. A percentage is null where the mean size is within the margin. Agreement between methods doesn't show that they're right.", "quantities": [{"quantity": "the barrier from the lowest earlier minimum on the surface to the saddle, in eV", "methods_and_checks": [{"for": ["amorphous InGaZnO₄ with 6.9 OH per nm²", "hydroxylated bixbyite In₂O₃(111), with 3.4 bridging OH per nm²", "hydroxylated monoclinic HfO₂(-111), with 2.3 terminal OH and 2.3 bridging OH per nm²", "hydroxylated rutile SnO₂(110), with 4.7 terminal OH and 4.7 bridging OH per nm²", "hydroxylated wurtzite ZnO(0001), with 5.6 bridging OH per nm²", "hydroxylated β-Ga₂O₃(010), with 5.8 terminal OH and 5.8 bridging OH per nm²"], "about": "Plane-wave PAW DFT on slabs in the DFT code, with no zero-point terms. A learned potential proposed the structures, r²SCAN+rVV10 converged them, and any other method is a single point on those. This sort of step missed our check against measurements. Against 4 measured apparent activation energies, of silanes with silica's OH and of water with Al–CH₃, with zero-point terms added, r²SCAN+rVV10 was off by 0.27 eV on average (31% of their mean size), and too low in 2. On the same structures the error was 0.26 eV (30%) in HSE06-D3(BJ), 0.28 eV (33%) in rev-vdW-DF2, 0.48 eV (56%) in RPBE. Of 5 differences over 0.3 eV between those cases, r²SCAN+rVV10 had the right sign in 3, and was off by 0.45 eV (55%) on average. One reference was measured in supercritical CO₂, and one is our slope through two measured rates. No barrier of a metal precursor, or on a nitride, was checked. As a rough test of energies, one molecule's ligand exchanges in r²SCAN+rVV10 released this share of a whole cycle's measured heat, which includes the film's condensation: 72% for Al₂O₃. RPBE has no dispersion term, so can put a state that dispersion binds, as it does a large adsorbed molecule, far too high. The methods' agreement is therefore also counted without it."}, {"for": ["α-cristobalite SiO₂(101) with 4.9 single silanols per nm²"], "about": "Plane-wave PAW DFT on slabs in the DFT code, with no zero-point terms. A learned potential proposed the structures, r²SCAN+rVV10 converged them, and any other method is a single point on those. This sort of step missed our check against measurements. Against 4 measured apparent activation energies, of silanes with silica's OH and of water with Al–CH₃, with zero-point terms added, r²SCAN+rVV10 was off by 0.27 eV on average (31% of their mean size), and too low in 2. On the same structures the error was 0.26 eV (30%) in HSE06-D3(BJ), 0.28 eV (33%) in rev-vdW-DF2, 0.48 eV (56%) in RPBE. Of 5 differences over 0.3 eV between those cases, r²SCAN+rVV10 had the right sign in 3, and was off by 0.45 eV (55%) on average. One reference was measured in supercritical CO₂, and one is our slope through two measured rates. No barrier of a metal precursor, or on a nitride, was checked. As a rough test of energies, one molecule's ligand exchanges in r²SCAN+rVV10 released this share of a whole cycle's measured heat, which includes the film's condensation: 72% for Al₂O₃. RPBE has no dispersion term, so can put a state that dispersion binds, as it does a large adsorbed molecule, far too high. The methods' agreement is therefore also counted without it. A value “on a cluster” is a hybrid's on the slab, corrected to the named method on a cluster that is cut from it, and so isn't independent of that hybrid's."}], "members": [{"member": "amorphous InGaZnO₄ with 6.9 OH per nm²", "note": "No saddle was found, and the barrier is unknown."}, {"member": "hydroxylated bixbyite In₂O₃(111), with 3.4 bridging OH per nm²", "note": "No saddle was found, and the barrier is unknown."}, {"member": "hydroxylated monoclinic HfO₂(-111), with 2.3 terminal OH and 2.3 bridging OH per nm²", "note": "Its own record lists a doubt. It counts from the gas bound at another site.", "r²SCAN+rVV10": 1.23, "HSE06-D3(BJ)": 1.33, "rev-vdW-DF2": 1.1, "RPBE": 0.68, "ωB97M-V": 1.33}, {"member": "hydroxylated rutile SnO₂(110), with 4.7 terminal OH and 4.7 bridging OH per nm²", "note": "Its own record lists a doubt. It counts from a metastable form of the surface, which other members may not.", "r²SCAN+rVV10": 0.88, "HSE06-D3(BJ)": 1.02, "rev-vdW-DF2": 0.94, "RPBE": 0.98}, {"member": "hydroxylated wurtzite ZnO(0001), with 5.6 bridging OH per nm²", "note": "Its own record lists a doubt. It counts from the gas bound at another site.", "r²SCAN+rVV10": 1.21, "HSE06-D3(BJ)": 1.35, "rev-vdW-DF2": 1.23, "RPBE": 1.02}, {"member": "hydroxylated β-Ga₂O₃(010), with 5.8 terminal OH and 5.8 bridging OH per nm²", "note": "Its own record lists a doubt.", "r²SCAN+rVV10": 0.36, "HSE06-D3(BJ)": 0.49, "rev-vdW-DF2": 0.36, "RPBE": 0.48, "ωB97M-V": 0.56}, {"member": "α-cristobalite SiO₂(101) with 4.9 single silanols per nm²", "note": "Its own record lists a doubt.", "r²SCAN+rVV10": 0.17, "CCSD(T) on a cluster": 0.4, "HSE06-D3(BJ)": 0.32, "rev-vdW-DF2": 0.22, "RPBE": 0.48, "ωB97M-V": 0.35}], "agreement": {"margin": 0.03, "all methods but RPBE and CCSD(T) on a cluster": {"on_each_member's_sign": {"agree": 5, "disagree": 0}, "on_each_pair's_order": {"agree": 9, "disagree": 0, "too_close_to_tell": 1}}, "all methods": {"on_each_member's_sign": {"agree": 5, "disagree": 0}, "on_each_pair's_order": {"agree": 7, "disagree": 1, "too_close_to_tell": 2}}, "HSE06-D3(BJ) against r²SCAN+rVV10": {"on_each_member's_sign": {"agree": 5, "disagree": 0}, "on_each_pair's_order": {"agree": 9, "disagree": 0, "too_close_to_tell": 1}, "mean_difference": 0.132, "mean_absolute_difference_as_percent_of_the_mean_size": 17.1, "mean_absolute_difference_in_changes_between_members_as_percent_of_their_mean_size": 3.7}, "rev-vdW-DF2 against r²SCAN+rVV10": {"on_each_member's_sign": {"agree": 5, "disagree": 0}, "on_each_pair's_order": {"agree": 9, "disagree": 0, "too_close_to_tell": 1}, "mean_difference": 0.0, "mean_absolute_difference_as_percent_of_the_mean_size": 6.8, "mean_absolute_difference_in_changes_between_members_as_percent_of_their_mean_size": 14.5}, "ωB97M-V against r²SCAN+rVV10": {"on_each_member's_sign": {"agree": 3, "disagree": 0}, "on_each_pair's_order": {"agree": 3, "disagree": 0}, "mean_difference": 0.16, "mean_absolute_difference_as_percent_of_the_mean_size": 27.3, "mean_absolute_difference_in_changes_between_members_as_percent_of_their_mean_size": 9.4}, "RPBE against r²SCAN+rVV10": {"on_each_member's_sign": {"agree": 5, "disagree": 0}, "on_each_pair's_order": {"agree": 7, "disagree": 1, "too_close_to_tell": 2}, "mean_difference": -0.042, "mean_absolute_difference_as_percent_of_the_mean_size": 33.0, "mean_absolute_difference_in_changes_between_members_as_percent_of_their_mean_size": 68.4}}}, {"quantity": "the largest rise on the whole way from the reactants to the products, any desorption included, in eV", "methods_and_checks": [{"for": ["amorphous InGaZnO₄ with 6.9 OH per nm²", "hydroxylated bixbyite In₂O₃(111), with 3.4 bridging OH per nm²", "hydroxylated monoclinic HfO₂(-111), with 2.3 terminal OH and 2.3 bridging OH per nm²", "hydroxylated rutile SnO₂(110), with 4.7 terminal OH and 4.7 bridging OH per nm²", "hydroxylated wurtzite ZnO(0001), with 5.6 bridging OH per nm²", "hydroxylated β-Ga₂O₃(010), with 5.8 terminal OH and 5.8 bridging OH per nm²"], "about": "Plane-wave PAW DFT on slabs in the DFT code, with no zero-point terms. A learned potential proposed the structures, r²SCAN+rVV10 converged them, and any other method is a single point on those. This sort of step missed our check against measurements. Against 4 measured apparent activation energies, of silanes with silica's OH and of water with Al–CH₃, with zero-point terms added, r²SCAN+rVV10 was off by 0.27 eV on average (31% of their mean size), and too low in 2. On the same structures the error was 0.26 eV (30%) in HSE06-D3(BJ), 0.28 eV (33%) in rev-vdW-DF2, 0.48 eV (56%) in RPBE. Of 5 differences over 0.3 eV between those cases, r²SCAN+rVV10 had the right sign in 3, and was off by 0.45 eV (55%) on average. One reference was measured in supercritical CO₂, and one is our slope through two measured rates. No barrier of a metal precursor, or on a nitride, was checked. As a rough test of energies, one molecule's ligand exchanges in r²SCAN+rVV10 released this share of a whole cycle's measured heat, which includes the film's condensation: 72% for Al₂O₃. RPBE has no dispersion term, so can put a state that dispersion binds, as it does a large adsorbed molecule, far too high. The methods' agreement is therefore also counted without it."}, {"for": ["α-cristobalite SiO₂(101) with 4.9 single silanols per nm²"], "about": "Plane-wave PAW DFT on slabs in the DFT code, with no zero-point terms. A learned potential proposed the structures, r²SCAN+rVV10 converged them, and any other method is a single point on those. This sort of step missed our check against measurements. Against 4 measured apparent activation energies, of silanes with silica's OH and of water with Al–CH₃, with zero-point terms added, r²SCAN+rVV10 was off by 0.27 eV on average (31% of their mean size), and too low in 2. On the same structures the error was 0.26 eV (30%) in HSE06-D3(BJ), 0.28 eV (33%) in rev-vdW-DF2, 0.48 eV (56%) in RPBE. Of 5 differences over 0.3 eV between those cases, r²SCAN+rVV10 had the right sign in 3, and was off by 0.45 eV (55%) on average. One reference was measured in supercritical CO₂, and one is our slope through two measured rates. No barrier of a metal precursor, or on a nitride, was checked. As a rough test of energies, one molecule's ligand exchanges in r²SCAN+rVV10 released this share of a whole cycle's measured heat, which includes the film's condensation: 72% for Al₂O₃. RPBE has no dispersion term, so can put a state that dispersion binds, as it does a large adsorbed molecule, far too high. The methods' agreement is therefore also counted without it. A value “on a cluster” is a hybrid's on the slab, corrected to the named method on a cluster that is cut from it, and so isn't independent of that hybrid's."}], "members": [{"member": "amorphous InGaZnO₄ with 6.9 OH per nm²", "note": "No saddle was found, and the barrier is unknown."}, {"member": "hydroxylated bixbyite In₂O₃(111), with 3.4 bridging OH per nm²", "note": "No saddle was found, and the barrier is unknown."}, {"member": "hydroxylated monoclinic HfO₂(-111), with 2.3 terminal OH and 2.3 bridging OH per nm²", "note": "Its own record lists a doubt. It counts from the gas bound at another site.", "r²SCAN+rVV10": 1.23, "HSE06-D3(BJ)": 1.33, "rev-vdW-DF2": 1.1, "RPBE": 0.68, "ωB97M-V": 1.33}, {"member": "hydroxylated rutile SnO₂(110), with 4.7 terminal OH and 4.7 bridging OH per nm²", "note": "Its own record lists a doubt. It counts from a metastable form of the surface, which other members may not.", "r²SCAN+rVV10": 0.88, "HSE06-D3(BJ)": 1.02, "rev-vdW-DF2": 0.94, "RPBE": 0.98}, {"member": "hydroxylated wurtzite ZnO(0001), with 5.6 bridging OH per nm²", "note": "Its own record lists a doubt. It counts from the gas bound at another site.", "r²SCAN+rVV10": 1.21, "HSE06-D3(BJ)": 1.35, "rev-vdW-DF2": 1.23, "RPBE": 1.02}, {"member": "hydroxylated β-Ga₂O₃(010), with 5.8 terminal OH and 5.8 bridging OH per nm²", "note": "Its own record lists a doubt.", "r²SCAN+rVV10": 0.66, "HSE06-D3(BJ)": 0.49, "rev-vdW-DF2": 0.54, "RPBE": 0.48, "ωB97M-V": 0.56}, {"member": "α-cristobalite SiO₂(101) with 4.9 single silanols per nm²", "note": "Its own record lists a doubt.", "r²SCAN+rVV10": 0.8, "CCSD(T) on a cluster": 0.74, "HSE06-D3(BJ)": 0.68, "rev-vdW-DF2": 0.68, "RPBE": 0.48, "ωB97M-V": 0.68}], "agreement": {"margin": 0.03, "all methods but RPBE and CCSD(T) on a cluster": {"on_each_member's_sign": {"agree": 5, "disagree": 0}, "on_each_pair's_order": {"agree": 9, "disagree": 0, "too_close_to_tell": 1}}, "all methods": {"on_each_member's_sign": {"agree": 5, "disagree": 0}, "on_each_pair's_order": {"agree": 7, "disagree": 1, "too_close_to_tell": 2}}, "HSE06-D3(BJ) against r²SCAN+rVV10": {"on_each_member's_sign": {"agree": 5, "disagree": 0}, "on_each_pair's_order": {"agree": 9, "disagree": 0, "too_close_to_tell": 1}, "mean_difference": 0.018, "mean_absolute_difference_as_percent_of_the_mean_size": 14.0, "mean_absolute_difference_in_changes_between_members_as_percent_of_their_mean_size": 56.8}, "rev-vdW-DF2 against r²SCAN+rVV10": {"on_each_member's_sign": {"agree": 5, "disagree": 0}, "on_each_pair's_order": {"agree": 9, "disagree": 0, "too_close_to_tell": 1}, "mean_difference": -0.058, "mean_absolute_difference_as_percent_of_the_mean_size": 9.4, "mean_absolute_difference_in_changes_between_members_as_percent_of_their_mean_size": 33.5}, "ωB97M-V against r²SCAN+rVV10": {"on_each_member's_sign": {"agree": 3, "disagree": 0}, "on_each_pair's_order": {"agree": 3, "disagree": 0}, "mean_difference": -0.04, "mean_absolute_difference_as_percent_of_the_mean_size": 11.9, "mean_absolute_difference_in_changes_between_members_as_percent_of_their_mean_size": 38.6}, "RPBE against r²SCAN+rVV10": {"on_each_member's_sign": {"agree": 5, "disagree": 0}, "on_each_pair's_order": {"agree": 7, "disagree": 1, "too_close_to_tell": 2}, "mean_difference": -0.228, "mean_absolute_difference_as_percent_of_the_mean_size": 28.0, "mean_absolute_difference_in_changes_between_members_as_percent_of_their_mean_size": 92.9}}}, {"quantity": "the saddle's energy from the gas, in eV", "methods_and_checks": [{"for": ["amorphous InGaZnO₄ with 6.9 OH per nm²", "hydroxylated bixbyite In₂O₃(111), with 3.4 bridging OH per nm²", "hydroxylated monoclinic HfO₂(-111), with 2.3 terminal OH and 2.3 bridging OH per nm²", "hydroxylated rutile SnO₂(110), with 4.7 terminal OH and 4.7 bridging OH per nm²", "hydroxylated wurtzite ZnO(0001), with 5.6 bridging OH per nm²", "hydroxylated β-Ga₂O₃(010), with 5.8 terminal OH and 5.8 bridging OH per nm²"], "about": "Plane-wave PAW DFT on slabs in the DFT code, with no zero-point terms. A learned potential proposed the structures, r²SCAN+rVV10 converged them, and any other method is a single point on those. This sort of step missed our check against measurements. Against 4 measured apparent activation energies, of silanes with silica's OH and of water with Al–CH₃, with zero-point terms added, r²SCAN+rVV10 was off by 0.27 eV on average (31% of their mean size), and too low in 2. On the same structures the error was 0.26 eV (30%) in HSE06-D3(BJ), 0.28 eV (33%) in rev-vdW-DF2, 0.48 eV (56%) in RPBE. Of 5 differences over 0.3 eV between those cases, r²SCAN+rVV10 had the right sign in 3, and was off by 0.45 eV (55%) on average. One reference was measured in supercritical CO₂, and one is our slope through two measured rates. No barrier of a metal precursor, or on a nitride, was checked. As a rough test of energies, one molecule's ligand exchanges in r²SCAN+rVV10 released this share of a whole cycle's measured heat, which includes the film's condensation: 72% for Al₂O₃. RPBE has no dispersion term, so can put a state that dispersion binds, as it does a large adsorbed molecule, far too high. The methods' agreement is therefore also counted without it."}, {"for": ["α-cristobalite SiO₂(101) with 4.9 single silanols per nm²"], "about": "Plane-wave PAW DFT on slabs in the DFT code, with no zero-point terms. A learned potential proposed the structures, r²SCAN+rVV10 converged them, and any other method is a single point on those. This sort of step missed our check against measurements. Against 4 measured apparent activation energies, of silanes with silica's OH and of water with Al–CH₃, with zero-point terms added, r²SCAN+rVV10 was off by 0.27 eV on average (31% of their mean size), and too low in 2. On the same structures the error was 0.26 eV (30%) in HSE06-D3(BJ), 0.28 eV (33%) in rev-vdW-DF2, 0.48 eV (56%) in RPBE. Of 5 differences over 0.3 eV between those cases, r²SCAN+rVV10 had the right sign in 3, and was off by 0.45 eV (55%) on average. One reference was measured in supercritical CO₂, and one is our slope through two measured rates. No barrier of a metal precursor, or on a nitride, was checked. As a rough test of energies, one molecule's ligand exchanges in r²SCAN+rVV10 released this share of a whole cycle's measured heat, which includes the film's condensation: 72% for Al₂O₃. RPBE has no dispersion term, so can put a state that dispersion binds, as it does a large adsorbed molecule, far too high. The methods' agreement is therefore also counted without it. A value “on a cluster” is a hybrid's on the slab, corrected to the named method on a cluster that is cut from it, and so isn't independent of that hybrid's."}], "members": [{"member": "amorphous InGaZnO₄ with 6.9 OH per nm²", "note": "No saddle was found, and the barrier is unknown."}, {"member": "hydroxylated bixbyite In₂O₃(111), with 3.4 bridging OH per nm²", "note": "No saddle was found, and the barrier is unknown."}, {"member": "hydroxylated monoclinic HfO₂(-111), with 2.3 terminal OH and 2.3 bridging OH per nm²", "note": "Its own record lists a doubt.", "r²SCAN+rVV10": -0.14, "HSE06-D3(BJ)": 0.06, "rev-vdW-DF2": -0.1, "RPBE": 0.06, "ωB97M-V": -0.02}, {"member": "hydroxylated rutile SnO₂(110), with 4.7 terminal OH and 4.7 bridging OH per nm²", "note": "Its own record lists a doubt. It counts from a metastable form of the surface, which other members may not.", "r²SCAN+rVV10": 0.06, "HSE06-D3(BJ)": 0.27, "rev-vdW-DF2": 0.18, "RPBE": 0.71}, {"member": "hydroxylated wurtzite ZnO(0001), with 5.6 bridging OH per nm²", "note": "Its own record lists a doubt.", "r²SCAN+rVV10": -0.08, "HSE06-D3(BJ)": 0.07, "rev-vdW-DF2": 0.07, "RPBE": 0.4}, {"member": "hydroxylated β-Ga₂O₃(010), with 5.8 terminal OH and 5.8 bridging OH per nm²", "note": "Its own record lists a doubt.", "r²SCAN+rVV10": -0.49, "HSE06-D3(BJ)": -0.29, "rev-vdW-DF2": -0.39, "RPBE": 0.21, "ωB97M-V": -0.25}, {"member": "α-cristobalite SiO₂(101) with 4.9 single silanols per nm²", "note": "Its own record lists a doubt.", "r²SCAN+rVV10": -0.62, "CCSD(T) on a cluster": -0.32, "HSE06-D3(BJ)": -0.41, "rev-vdW-DF2": -0.49, "RPBE": 0.14, "ωB97M-V": -0.37}], "agreement": {"margin": 0.03, "all methods but RPBE and CCSD(T) on a cluster": {"on_each_member's_sign": {"agree": 3, "disagree": 2}, "on_each_pair's_order": {"agree": 9, "disagree": 0, "too_close_to_tell": 1}}, "all methods": {"on_each_member's_sign": {"agree": 1, "disagree": 4}, "on_each_pair's_order": {"agree": 7, "disagree": 2, "too_close_to_tell": 1}}, "HSE06-D3(BJ) against r²SCAN+rVV10": {"on_each_member's_sign": {"agree": 3, "disagree": 2}, "on_each_pair's_order": {"agree": 9, "disagree": 0, "too_close_to_tell": 1}, "mean_difference": 0.194, "mean_absolute_difference_as_percent_of_the_mean_size": 69.8, "mean_absolute_difference_in_changes_between_members_as_percent_of_their_mean_size": 7.3}, "rev-vdW-DF2 against r²SCAN+rVV10": {"on_each_member's_sign": {"agree": 4, "disagree": 1}, "on_each_pair's_order": {"agree": 10, "disagree": 0}, "mean_difference": 0.108, "mean_absolute_difference_as_percent_of_the_mean_size": 38.8, "mean_absolute_difference_in_changes_between_members_as_percent_of_their_mean_size": 14.1}, "ωB97M-V against r²SCAN+rVV10": {"on_each_member's_sign": {"agree": 2, "disagree": 0, "too_close_to_tell": 1}, "on_each_pair's_order": {"agree": 3, "disagree": 0}, "mean_difference": 0.203, "mean_absolute_difference_as_percent_of_the_mean_size": 48.8, "mean_absolute_difference_in_changes_between_members_as_percent_of_their_mean_size": 27.1}, "RPBE against r²SCAN+rVV10": {"on_each_member's_sign": {"agree": 1, "disagree": 4}, "on_each_pair's_order": {"agree": 8, "disagree": 2}, "mean_difference": 0.558, "mean_absolute_difference_as_percent_of_the_mean_size": 200.7, "mean_absolute_difference_in_changes_between_members_as_percent_of_their_mean_size": 75.7}}}, {"quantity": "the adsorption energy, in eV", "methods_and_checks": [{"for": ["amorphous InGaZnO₄ with 6.9 OH per nm²", "hydroxylated bixbyite In₂O₃(111), with 3.4 bridging OH per nm²", "hydroxylated monoclinic HfO₂(-111), with 2.3 terminal OH and 2.3 bridging OH per nm²", "hydroxylated rutile SnO₂(110), with 4.7 terminal OH and 4.7 bridging OH per nm²", "hydroxylated wurtzite ZnO(0001), with 5.6 bridging OH per nm²", "hydroxylated β-Ga₂O₃(010), with 5.8 terminal OH and 5.8 bridging OH per nm²"], "about": "Plane-wave PAW DFT on slabs in the DFT code, with no zero-point terms. A learned potential proposed the structures, r²SCAN+rVV10 converged them, and any other method is a single point on those. This sort of step missed our check against measurements. Against 4 measured apparent activation energies, of silanes with silica's OH and of water with Al–CH₃, with zero-point terms added, r²SCAN+rVV10 was off by 0.27 eV on average (31% of their mean size), and too low in 2. On the same structures the error was 0.26 eV (30%) in HSE06-D3(BJ), 0.28 eV (33%) in rev-vdW-DF2, 0.48 eV (56%) in RPBE. Of 5 differences over 0.3 eV between those cases, r²SCAN+rVV10 had the right sign in 3, and was off by 0.45 eV (55%) on average. One reference was measured in supercritical CO₂, and one is our slope through two measured rates. No barrier of a metal precursor, or on a nitride, was checked. As a rough test of energies, one molecule's ligand exchanges in r²SCAN+rVV10 released this share of a whole cycle's measured heat, which includes the film's condensation: 72% for Al₂O₃. RPBE has no dispersion term, so can put a state that dispersion binds, as it does a large adsorbed molecule, far too high. The methods' agreement is therefore also counted without it."}, {"for": ["α-cristobalite SiO₂(101) with 4.9 single silanols per nm²"], "about": "Plane-wave PAW DFT on slabs in the DFT code, with no zero-point terms. A learned potential proposed the structures, r²SCAN+rVV10 converged them, and any other method is a single point on those. This sort of step missed our check against measurements. Against 4 measured apparent activation energies, of silanes with silica's OH and of water with Al–CH₃, with zero-point terms added, r²SCAN+rVV10 was off by 0.27 eV on average (31% of their mean size), and too low in 2. On the same structures the error was 0.26 eV (30%) in HSE06-D3(BJ), 0.28 eV (33%) in rev-vdW-DF2, 0.48 eV (56%) in RPBE. Of 5 differences over 0.3 eV between those cases, r²SCAN+rVV10 had the right sign in 3, and was off by 0.45 eV (55%) on average. One reference was measured in supercritical CO₂, and one is our slope through two measured rates. No barrier of a metal precursor, or on a nitride, was checked. As a rough test of energies, one molecule's ligand exchanges in r²SCAN+rVV10 released this share of a whole cycle's measured heat, which includes the film's condensation: 72% for Al₂O₃. RPBE has no dispersion term, so can put a state that dispersion binds, as it does a large adsorbed molecule, far too high. The methods' agreement is therefore also counted without it. A value “on a cluster” is a hybrid's on the slab, corrected to the named method on a cluster that is cut from it, and so isn't independent of that hybrid's."}], "members": [{"member": "amorphous InGaZnO₄ with 6.9 OH per nm²", "note": "It lies at whichever site of one amorphous patch its own search chose, so a difference from another member can be that of their sites.", "r²SCAN+rVV10": -0.98, "HSE06-D3(BJ)": -0.93, "rev-vdW-DF2": -0.89, "RPBE": -0.35}, {"member": "hydroxylated bixbyite In₂O₃(111), with 3.4 bridging OH per nm²", "r²SCAN+rVV10": -0.77, "HSE06-D3(BJ)": -0.7, "rev-vdW-DF2": -0.69, "RPBE": -0.31, "ωB97M-V": -0.71}, {"member": "hydroxylated monoclinic HfO₂(-111), with 2.3 terminal OH and 2.3 bridging OH per nm²", "note": "Its own record lists a doubt.", "r²SCAN+rVV10": -1.37, "HSE06-D3(BJ)": -1.27, "rev-vdW-DF2": -1.19, "RPBE": -0.62, "ωB97M-V": -1.35}, {"member": "hydroxylated rutile SnO₂(110), with 4.7 terminal OH and 4.7 bridging OH per nm²", "note": "Its own record lists a doubt. It counts from a metastable form of the surface, which other members may not.", "r²SCAN+rVV10": -0.82, "HSE06-D3(BJ)": -0.75, "rev-vdW-DF2": -0.76, "RPBE": -0.27}, {"member": "hydroxylated wurtzite ZnO(0001), with 5.6 bridging OH per nm²", "note": "Its own record lists a doubt. In its adsorbed state a bond of the surface's own has already changed.", "r²SCAN+rVV10": -1.3, "HSE06-D3(BJ)": -1.28, "rev-vdW-DF2": -1.16, "RPBE": -0.62}, {"member": "hydroxylated β-Ga₂O₃(010), with 5.8 terminal OH and 5.8 bridging OH per nm²", "note": "Its own record lists a doubt.", "r²SCAN+rVV10": -0.85, "HSE06-D3(BJ)": -0.77, "rev-vdW-DF2": -0.75, "RPBE": -0.28, "ωB97M-V": -0.82}, {"member": "α-cristobalite SiO₂(101) with 4.9 single silanols per nm²", "note": "Its own record lists a doubt.", "r²SCAN+rVV10": -0.78, "CCSD(T) on a cluster": -0.73, "HSE06-D3(BJ)": -0.73, "rev-vdW-DF2": -0.72, "RPBE": -0.34, "ωB97M-V": -0.72}], "agreement": {"margin": 0.03, "all methods but RPBE and CCSD(T) on a cluster": {"on_each_member's_sign": {"agree": 7, "disagree": 0}, "on_each_pair's_order": {"agree": 16, "disagree": 0, "too_close_to_tell": 5}}, "all methods": {"on_each_member's_sign": {"agree": 7, "disagree": 0}, "on_each_pair's_order": {"agree": 13, "disagree": 3, "too_close_to_tell": 5}}, "HSE06-D3(BJ) against r²SCAN+rVV10": {"on_each_member's_sign": {"agree": 7, "disagree": 0}, "on_each_pair's_order": {"agree": 17, "disagree": 0, "too_close_to_tell": 4}, "mean_difference": 0.0629, "mean_absolute_difference_as_percent_of_the_mean_size": 6.4, "mean_absolute_difference_in_changes_between_members_as_percent_of_their_mean_size": 10.7}, "rev-vdW-DF2 against r²SCAN+rVV10": {"on_each_member's_sign": {"agree": 7, "disagree": 0}, "on_each_pair's_order": {"agree": 17, "disagree": 0, "too_close_to_tell": 4}, "mean_difference": 0.101, "mean_absolute_difference_as_percent_of_the_mean_size": 10.3, "mean_absolute_difference_in_changes_between_members_as_percent_of_their_mean_size": 18.0}, "ωB97M-V against r²SCAN+rVV10": {"on_each_member's_sign": {"agree": 4, "disagree": 0}, "on_each_pair's_order": {"agree": 5, "disagree": 0, "too_close_to_tell": 1}, "mean_difference": 0.0425, "mean_absolute_difference_as_percent_of_the_mean_size": 4.5, "mean_absolute_difference_in_changes_between_members_as_percent_of_their_mean_size": 8.0}, "RPBE against r²SCAN+rVV10": {"on_each_member's_sign": {"agree": 7, "disagree": 0}, "on_each_pair's_order": {"agree": 13, "disagree": 3, "too_close_to_tell": 5}, "mean_difference": 0.583, "mean_absolute_difference_as_percent_of_the_mean_size": 59.4, "mean_absolute_difference_in_changes_between_members_as_percent_of_their_mean_size": 48.3}}}, {"quantity": "the reaction energy, in eV", "methods_and_checks": [{"for": ["amorphous InGaZnO₄ with 6.9 OH per nm²", "hydroxylated bixbyite In₂O₃(111), with 3.4 bridging OH per nm²", "hydroxylated monoclinic HfO₂(-111), with 2.3 terminal OH and 2.3 bridging OH per nm²", "hydroxylated rutile SnO₂(110), with 4.7 terminal OH and 4.7 bridging OH per nm²", "hydroxylated wurtzite ZnO(0001), with 5.6 bridging OH per nm²", "hydroxylated β-Ga₂O₃(010), with 5.8 terminal OH and 5.8 bridging OH per nm²"], "about": "Plane-wave PAW DFT on slabs in the DFT code, with no zero-point terms. A learned potential proposed the structures, r²SCAN+rVV10 converged them, and any other method is a single point on those. This sort of step missed our check against measurements. Against 4 measured apparent activation energies, of silanes with silica's OH and of water with Al–CH₃, with zero-point terms added, r²SCAN+rVV10 was off by 0.27 eV on average (31% of their mean size), and too low in 2. On the same structures the error was 0.26 eV (30%) in HSE06-D3(BJ), 0.28 eV (33%) in rev-vdW-DF2, 0.48 eV (56%) in RPBE. Of 5 differences over 0.3 eV between those cases, r²SCAN+rVV10 had the right sign in 3, and was off by 0.45 eV (55%) on average. One reference was measured in supercritical CO₂, and one is our slope through two measured rates. No barrier of a metal precursor, or on a nitride, was checked. As a rough test of energies, one molecule's ligand exchanges in r²SCAN+rVV10 released this share of a whole cycle's measured heat, which includes the film's condensation: 72% for Al₂O₃. RPBE has no dispersion term, so can put a state that dispersion binds, as it does a large adsorbed molecule, far too high. The methods' agreement is therefore also counted without it."}, {"for": ["α-cristobalite SiO₂(101) with 4.9 single silanols per nm²"], "about": "Plane-wave PAW DFT on slabs in the DFT code, with no zero-point terms. A learned potential proposed the structures, r²SCAN+rVV10 converged them, and any other method is a single point on those. This sort of step missed our check against measurements. Against 4 measured apparent activation energies, of silanes with silica's OH and of water with Al–CH₃, with zero-point terms added, r²SCAN+rVV10 was off by 0.27 eV on average (31% of their mean size), and too low in 2. On the same structures the error was 0.26 eV (30%) in HSE06-D3(BJ), 0.28 eV (33%) in rev-vdW-DF2, 0.48 eV (56%) in RPBE. Of 5 differences over 0.3 eV between those cases, r²SCAN+rVV10 had the right sign in 3, and was off by 0.45 eV (55%) on average. One reference was measured in supercritical CO₂, and one is our slope through two measured rates. No barrier of a metal precursor, or on a nitride, was checked. As a rough test of energies, one molecule's ligand exchanges in r²SCAN+rVV10 released this share of a whole cycle's measured heat, which includes the film's condensation: 72% for Al₂O₃. RPBE has no dispersion term, so can put a state that dispersion binds, as it does a large adsorbed molecule, far too high. The methods' agreement is therefore also counted without it. A value “on a cluster” is a hybrid's on the slab, corrected to the named method on a cluster that is cut from it, and so isn't independent of that hybrid's."}], "members": [{"member": "amorphous InGaZnO₄ with 6.9 OH per nm²", "note": "In RPBE another of its products lies lower. It lies at whichever site of one amorphous patch its own search chose, so a difference from another member can be that of their sites.", "r²SCAN+rVV10": -0.44, "HSE06-D3(BJ)": -0.38, "rev-vdW-DF2": -0.4, "RPBE": -0.69}, {"member": "hydroxylated bixbyite In₂O₃(111), with 3.4 bridging OH per nm²", "r²SCAN+rVV10": -0.33, "HSE06-D3(BJ)": -0.28, "rev-vdW-DF2": -0.38, "RPBE": -0.82, "ωB97M-V": -0.12}, {"member": "hydroxylated monoclinic HfO₂(-111), with 2.3 terminal OH and 2.3 bridging OH per nm²", "note": "Its own record lists a doubt.", "r²SCAN+rVV10": -0.43, "HSE06-D3(BJ)": -0.34, "rev-vdW-DF2": -0.38, "RPBE": -1.06, "ωB97M-V": -0.34}, {"member": "hydroxylated rutile SnO₂(110), with 4.7 terminal OH and 4.7 bridging OH per nm²", "note": "Its own record lists a doubt. It counts from a metastable form of the surface, which other members may not.", "r²SCAN+rVV10": -0.54, "HSE06-D3(BJ)": -0.51, "rev-vdW-DF2": -0.43, "RPBE": -0.86}, {"member": "hydroxylated wurtzite ZnO(0001), with 5.6 bridging OH per nm²", "note": "Its own record lists a doubt.", "r²SCAN+rVV10": -0.81, "HSE06-D3(BJ)": -0.81, "rev-vdW-DF2": -0.86, "RPBE": -1.57}, {"member": "hydroxylated β-Ga₂O₃(010), with 5.8 terminal OH and 5.8 bridging OH per nm²", "note": "Its own record lists a doubt.", "r²SCAN+rVV10": -0.52, "HSE06-D3(BJ)": -0.53, "rev-vdW-DF2": -0.52, "RPBE": -1.38, "ωB97M-V": -0.43}, {"member": "α-cristobalite SiO₂(101) with 4.9 single silanols per nm²", "note": "Its own record lists a doubt.", "r²SCAN+rVV10": -0.32, "HSE06-D3(BJ)": -0.24, "rev-vdW-DF2": -0.25, "RPBE": -0.59, "ωB97M-V": -0.29}], "agreement": {"margin": 0.03, "all methods but RPBE": {"on_each_member's_sign": {"agree": 7, "disagree": 0}, "on_each_pair's_order": {"agree": 15, "disagree": 1, "too_close_to_tell": 5}}, "all methods": {"on_each_member's_sign": {"agree": 7, "disagree": 0}, "on_each_pair's_order": {"agree": 14, "disagree": 4, "too_close_to_tell": 3}}, "HSE06-D3(BJ) against r²SCAN+rVV10": {"on_each_member's_sign": {"agree": 7, "disagree": 0}, "on_each_pair's_order": {"agree": 18, "disagree": 0, "too_close_to_tell": 3}, "mean_difference": 0.0429, "mean_absolute_difference_as_percent_of_the_mean_size": 9.4, "mean_absolute_difference_in_changes_between_members_as_percent_of_their_mean_size": 24.7}, "rev-vdW-DF2 against r²SCAN+rVV10": {"on_each_member's_sign": {"agree": 7, "disagree": 0}, "on_each_pair's_order": {"agree": 15, "disagree": 0, "too_close_to_tell": 6}, "mean_difference": 0.0243, "mean_absolute_difference_as_percent_of_the_mean_size": 10.9, "mean_absolute_difference_in_changes_between_members_as_percent_of_their_mean_size": 38.9}, "ωB97M-V against r²SCAN+rVV10": {"on_each_member's_sign": {"agree": 4, "disagree": 0}, "on_each_pair's_order": {"agree": 5, "disagree": 0, "too_close_to_tell": 1}, "mean_difference": 0.105, "mean_absolute_difference_as_percent_of_the_mean_size": 26.3, "mean_absolute_difference_in_changes_between_members_as_percent_of_their_mean_size": 77.1}, "RPBE against r²SCAN+rVV10": {"on_each_member's_sign": {"agree": 7, "disagree": 0}, "on_each_pair's_order": {"agree": 16, "disagree": 2, "too_close_to_tell": 3}, "mean_difference": -0.511, "mean_absolute_difference_as_percent_of_the_mean_size": 105.6, "mean_absolute_difference_in_changes_between_members_as_percent_of_their_mean_size": 157.6}}}]}